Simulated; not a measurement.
{"formula": "Ni3Cu", "space_group": "Cmmm", "property": "magnetic moments under pressure", "method": {"name": "r²SCAN, from cells of slightly less and more volume with the shape and atoms relaxed, at 0 K", "program": "dft", "known_error": "In our tests of r²SCAN on three strongly magnetic metals, the net moment's fall with pressure was within 12% of the measured one in two of them, but three times too small in YFe₂, and in 29 crystals whose d ln m/d ln V was 1 or more, another meta-GGA found no magnetic order in half, and typically differed by a factor of two in the rest."}, "notes": ["The remaining notes are on the crystal's structure and ground state.", "r²SCAN can give a metal moments that are too large, or that the real one lacks, and can choose the wrong order."], "caution": "The crystal's structure or ground state is in some doubt; see the notes after the results.", "values": {"log_moment_slope_with_log_volume": 1.14, "hydrostatic_bulk_modulus_GPa": 204}, "structure": {"cell": {"a": 4.96, "b": 7.008, "c": 2.463}, "sites": [["Ni", "2a", 0, 0, 0], ["Ni", "4f", 0.25, 0.25, 0.5], ["Cu", "2b", 0.5, 0, 0]], "relaxed_in": "r²SCAN", "starting_structure": "a calculated one from the Alexandria database"}, "ground_state": {"method": "r²SCAN", "program": "dft", "energy_above_hull_meV_per_atom": 45, "magnetic_order": "ferromagnetic"}, "notes_on_the_results": {"notes": ["With 2% less and more volume (steps of 0.02 in ln V), and the shape and atoms relaxed, in the same magnetic order, the pressure changes by +4.28 and −3.87 GPa, which is a bulk modulus of 204 GPa. Each 1% of volume changes a by 0.34%, b by 0.34% and c by 0.32%.", "The integral of the spin density's size, which is 0.57 μB per atom, changes by −2.29% when squeezed and by +2.25% when stretched, so d ln m/d ln V is 1.14. The net moment changes by −0.037 and +0.036 μB per formula unit.", "The remaining notes are on the crystal's structure and ground state.", "Another structure of this formula, one from Alexandria in space group R-3m, lies 19 meV per atom below the crystal."]}, "run_times": {"this_property": ["r²SCAN relaxation in a fixed cell, 8 runs (4 atoms, 5,040 k-points, spin-polarised, 1 step): 18 to 42 s each on 16 vCPUs (AMD EPYC), summing to 3.7 min."]}}